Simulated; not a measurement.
{"fragment": "OH", "formula": "HO", "face": "NiAl(110)", "about": "Part of a network of reactions for the thermal atomic layer deposition of NiAl on itself. The slab was cut from the crystal at rev-vdW-DF2's lattice (a = 2.881 Å), and is 6.2 Å thick, with its lowest 50% of atoms held and Al and Ni outermost. In rev-vdW-DF2 it had the lowest surface energy of 8 endings of 5 low-index faces that aren't polar, each in its smallest cell, at chemical potentials midway between those of the film's equilibria with its two neighbouring solids. In rev-vdW-DF2's tests of this slab with Cl, CO and an adatom, a finer k-mesh than the energies' moved an energy of adsorption by up to 0.02 eV (1.2%), a wider cell (where the site was the same) by 0.01 eV (1.1%), and more held layers by 0.04 eV (2.9%), where the percentages are of those energies' mean size.", "method": "Plane-wave PAW DFT. rev-vdW-DF2 made the structures and vibrations, from starts that learned potentials proposed, and r²SCAN+rVV10, optB88-vdW and RPBE are single points on those structures. optB88-vdW is close kin to rev-vdW-DF2, so their agreement shows little, and RPBE has no dispersion, so it binds large fragments too weakly. A star marks what is adsorbed. Each fragment is alone in its cell on a clean face, where a film that grows is crowded and rough. Energies are electronic, with no zero-point energy unless they say so. The slab is Al32Ni32, with its lowest 32 atoms held, in a cell of 0.94 nm² by 22.5 Å, with a dipole correction. Its k-mesh is 2×2 shifted for structures and 3×3 for energies, which are extrapolated from a Gaussian smearing of 0.2 eV. Each energy had a search for lower electronic states. rev-vdW-DF2's also tested for a magnet, and the other methods have spin only where it found one. Free molecules and solids were relaxed in rev-vdW-DF2 too, in cells and meshes of their own, and each method has one cutoff for them and the slab. Atoms count as bonded within 1.22 times the sum of their covalent radii plus 0.1 Å, and hollows of different stacking aren't told apart. Wavenumbers are with the slab held still, so by the reduced mass the stretch of a bond to one of its atoms is too low, by up to about half where that atom is much the lighter.", "search": "The learned potential PET-MAD relaxed 32 starts, which were made by docking it at random sites. It then tried 16 changes to the lowest. Another learned potential relaxed 48 more starts. DFT relaxed 4 of the proposed structures.", "known_errors": ["Against 9 binding energies of H, O and small molecules on Ru, Rh and Ir, derived from measurements, the mean absolute error was 0.33 eV (29% of the mean size) in rev-vdW-DF2, 0.49 (43%) in r²SCAN+rVV10, 0.33 (29%) in optB88-vdW and 0.29 (25%) in RPBE. In rev-vdW-DF2, all of them were too strong. RPBE's error is mostly that of NH₃ and two alkanes, which it binds too weakly or not at all. In rev-vdW-DF2, 7 differences between them of over 0.2 eV (0.61 on average) were 25% off, and 100% had the right sign. So rev-vdW-DF2 missed our pass mark (0.2 eV and 25%, with differences under 50% off and 85% right in sign). Trends between faces are barely tested. No measured case had a halogen, a precursor or a large ligand, or was on Mo or a compound.", "A random 75 early fragments were searched again, about three times as hard and from another seed. In rev-vdW-DF2 that found a state over 0.1 eV lower (3% of a mean formation energy) in 6 of them, by at most 0.8 eV. The larger ones among them had had about 50 to 65 starts on PET-MAD, where later ones have 112."], "formation_energy_eV": {"reaction": "H2O(g) → OH* + 0.5 H2(g)", "rev-vdW-DF2": -0.73, "r²SCAN+rVV10": -0.81, "optB88-vdW": -0.81, "RPBE": -0.25, "range": "0.56 eV, 86% of their mean size (0.08 eV without RPBE)", "signs": "agree"}, "in_rev-vdW-DF2": {"bonded": "O to 2 Al", "bonds_to_the_slab_Å": {"O1–Al(s)": [1.95, 1.95]}, "own_bonds_Å": {"O1–H2": 0.98}, "bader_charge_e": -0.89, "bader_charges_e": {"O1": -1.46, "H2": 0.58}, "work_function_eV": {"clean": 4.89, "with_it": 4.38}, "largest_move_of_a_slab_atom_Å": 0.12, "wavenumbers_cm-1": "102 245 305 388 749 3595", "poses_and_their_eV_above_it_on_the_structures_mesh": [["O to 2 Al", 0.0], ["O to 1 Al and 1 Ni", 0.21], ["O to 1 Al", 0.25]], "structure_Å": "O1 0.00 0.00 1.28; H2 -0.22 0.15 2.23; Al(s) 1.17 0.96 0.05; Al(s) -0.51 -1.42 0.05"}, "run_times": ["a search for a fragment's poses with the learned potential PET-MAD (66 atoms): 55 s on 16 vCPUs (AMD EPYC).", "relaxations with a learned potential, and not DFT (66 atoms): 5 s on one shared H100.", "rev-vdW-DF2 relaxation of a slab, 5 runs (64 to 66 atoms): 23 to 87 s each on 16 vCPUs (AMD EPYC).", "rev-vdW-DF2 single point on a slab, with a search for lower electronic states, 3 runs (64 to 66 atoms): 11 to 148 s each on 16 vCPUs (AMD EPYC).", "r²SCAN+rVV10 single point on a slab, with a search for lower electronic states, 2 runs (64 to 66 atoms): 67 to 71 s each on 16 vCPUs (AMD EPYC).", "optB88-vdW single point on a slab, with a search for lower electronic states, 2 runs (64 to 66 atoms): 18 to 22 s each on 16 vCPUs (AMD EPYC).", "RPBE single point on a slab, with a search for lower electronic states, 2 runs (64 to 66 atoms): 17 to 27 s each on 16 vCPUs (AMD EPYC).", "rev-vdW-DF2 force constants of an adsorbate by finite differences in the DFT code (66 atoms): 91 s on 16 vCPUs (AMD EPYC)."]}